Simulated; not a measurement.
{"step": "Ti(cyclo[CCHCHCHCHCH])* → Ti* + cyclo[CCHCHCHCHCH]*", "face": "Al₃Ti(110)", "about": "Part of a network of reactions for the thermal atomic layer deposition of Al3Ti on itself. The slab was cut from the crystal at rev-vdW-DF2's lattice (a = 3.833, c = 8.610 Å), and is 8.1 Å thick, with its lowest 57% of atoms held and Al outermost. In rev-vdW-DF2 it had the lowest surface energy of 23 endings of 9 low-index faces that aren't polar, each in its smallest cell, at chemical potentials midway between those of the film's equilibria with its two neighbouring solids. In rev-vdW-DF2's tests of this slab with Cl, CO and an adatom, a finer k-mesh than the energies' moved an energy of adsorption by up to 0.03 eV (1.9%), a wider cell (where the site was the same) by 0.007 eV (0.5%), and more held layers by 0.07 eV (4.5%), where the percentages are of those energies' mean size.", "method": "Plane-wave PAW DFT in our DFT code. rev-vdW-DF2 made the structures and vibrations, from starts that learned potentials proposed, and r²SCAN+rVV10, optB88-vdW and RPBE are single points on those structures. optB88-vdW is close kin to rev-vdW-DF2, so their agreement shows little, and RPBE has no dispersion, so it binds large fragments too weakly. A star marks what is adsorbed. Each fragment is alone in its cell on a clean face, where a film that grows is crowded and rough. Energies are electronic, with no zero-point energy unless they say so. The slab is Al66Ti18, with its lowest 48 atoms held, in a cell of 1.40 nm² by 27.5 Å, with a dipole correction. Its k-mesh is 2×2 shifted for structures and 3×3 shifted for energies, which are extrapolated from a Gaussian smearing of 0.2 eV. Each energy had a search for lower electronic states. rev-vdW-DF2's also tested for a magnet, and the other methods have spin only where it found one. Wavenumbers are with the slab held still, so by the reduced mass the stretch of a bond to one of its atoms is too low, by up to about half where that atom is much the lighter. Reactants and products are each at their lowest found, and apart, from runs that aren't among those timed here. Atoms count as bonded within 1.22 times the sum of their covalent radii plus 0.1 Å, and hollows of different stacking aren't told apart.", "search": "The learned potential PET-MAD began 32 scans, and refined the lowest, which it also tried at 24 other places. Another learned potential climbed from 32 copies of the lowest tops. DFT tried 3 of the lowest paths, and a lower one may exist. Moves between sites and conformers are taken to be faster than the step. One calculator jumped between all these structures, which is the likely cause of any warning on its trajectory's energy.", "known_errors": ["Against 15 barriers of small molecules on Ru, Rh, Ir and NiAl, derived from measurements (three are those of functionals that match molecular beams, one of them RPBE), the mean absolute error was 0.41 eV (46% of the mean size) in rev-vdW-DF2, 0.50 (55%) in r²SCAN+rVV10, 0.35 (39%) in optB88-vdW and 0.16 (18%) in RPBE. On average rev-vdW-DF2 put the 7 from the gas 0.56 eV (77%) too low, the 5 splittings on the surface 0.29 eV (31%) too low and the 3 recombinations 0.28 eV (22%) too high. In rev-vdW-DF2, 29 differences between them of over 0.2 eV (0.87 on average) were 58% off, and 86% had the right sign. So rev-vdW-DF2 missed our pass mark (0.2 eV and 25%, with differences under 50% off and 85% right in sign). RPBE met it. Trends between faces are barely tested. No measured case had a halogen, a precursor or a large ligand, or was on Mo or a silicide.", "In all 26 whole reactions that were checked against tabulated enthalpies (of metal halides, carbonyls and RuO₄), all four methods put the way from the gaseous precursor to the film too far uphill, by a mean 1.6 to 1.9 eV a molecule (47% to 57% of the mean size). Their spread doesn't show this error, and how it's shared among the steps is unknown.", "A random 162 steps were searched again on PET-MAD alone, about three times as hard and from another seed. In rev-vdW-DF2 its top was over 0.1 eV lower (about 14% of a typical barrier) in 24, and that much higher in 11. Only 10 of the lower ones were converged saddles that lead to the products, and those were at most 0.5 eV lower.", "As a test of the program alone, VASP made r²SCAN+rVV10 single points on the same structures for 1099 steps of smaller fragments without spin. Its barriers differed from our DFT code's by a mean 0.004 eV (0.6% of their mean size), and by at most 0.03."], "outcome": "The top is a saddle that was converged on DFT's forces, with a negative curvature along its mode. DFT relaxations from its two sides gave the structures before and after it. Those could stop at 0.05 eV/Å, so either may be a shelf and no true minimum.", "reaction_energy_eV": {"rev-vdW-DF2": 1.56, "r²SCAN+rVV10": 1.59, "optB88-vdW": 1.47, "RPBE": 1.24, "range": "0.35 eV, 24% of their mean size (0.12 eV without RPBE)", "signs": "agree"}, "in_rev-vdW-DF2": {"apart": {"Ti(cyclo[CCHCHCHCHCH])*": "Ti to 4 Al and 1 Ti; C to 1 Al", "Ti*": "Ti to 4 Al and 1 Ti", "cyclo[CCHCHCHCHCH]*": "C to 2 Al"}, "along_the_path": {"before": {"eV_against_the_top_on_the_structures_mesh": -1.69, "parting_Ti1–C5_Å": 2.32, "bonded": "Ti to 4 Al and 1 Ti; C to 1 Al (×2)"}, "top": {"eV_against_the_top_on_the_structures_mesh": 0.0, "parting_Ti1–C5_Å": 4.33, "bonded": "Ti to 3 Al and 1 Ti; C to 2 Al"}, "after": {"eV_against_the_top_on_the_structures_mesh": -0.18, "parting_Ti1–C5_Å": 5.4, "bonded": "Ti to 5 Al; C to 2 Al"}}, "at_the_top": {"bonds_to_the_slab_Å": {"Ti1–Al(s)": [2.6, 2.6, 2.64], "Ti1–Ti(s)": [2.8], "C2–Al(s)": [2.06, 2.38]}, "own_bonds_Å": {"C2–C3": 1.42, "C3–C5": 1.39, "C5–C7": 1.4, "C7–C9": 1.39, "C2–C11": 1.42, "C9–C11": 1.4}, "bader_charge_e": -0.48, "bader_charges_e": {"Ti1": 0.44, "C2": -0.83, "C3": -0.04, "C5": -0.04, "C7": -0.03, "C9": -0.02, "C11": -0.09}, "work_function_eV": {"clean": 4.3, "with_it": 3.73}, "d_band_centre_of_the_bonded_atoms_when_clean_eV": 1.23, "moment_of_the_cell_μB": 1.37, "largest_move_of_a_slab_atom_Å": 0.21, "structure_Å": "Ti1 0.00 0.00 1.09; C2 -4.51 -2.00 1.82; C3 -4.29 -0.76 2.48; H4 -4.77 0.14 2.09; C5 -3.47 -0.66 3.60; H6 -3.32 0.31 4.08; C7 -2.83 -1.80 4.12; H8 -2.18 -1.71 4.99; C9 -3.05 -3.04 3.52; H10 -2.57 -3.93 3.91; C11 -3.87 -3.13 2.39; H12 -4.02 -4.11 1.93; Ti(s) -1.57 0.00 -1.22; Al(s) 1.09 0.00 -1.31; Al(s) -0.26 2.34 -0.01; Al(s) -0.25 -2.35 0.01; Al(s) -2.96 -2.13 0.01; Al(s) -5.73 -2.10 0.16"}}, "doubts": ["Some of these results are doubtful; see the notes after them."], "notes_on_the_results": {"doubts": ["Ti(cyclo[CCHCHCHCHCH])* has a moment in r²SCAN+rVV10 that differs from rev-vdW-DF2's by over 2 μB, so that energy may include the slab's own magnetism.", "On a rigid slab the saddle has no imaginary mode, so its lowest one is left out of the rates.", "The top had the program's warning on its electronic state: unconfirmed state."]}, "run_times": ["a search for a fragment's poses with the learned potential PET-MAD (96 atoms): 916 s on 16 vCPUs (AMD EPYC).", "a search for a step's saddles with the learned potential PET-MAD (96 atoms): 1,711 s on 16 vCPUs (Intel Xeon).", "rev-vdW-DF2 search for a saddle and its ends in our DFT code, with the learned potential PET-MAD choosing the steps, 2 runs (96 atoms): 2,329 to 3,124 s each on 16 vCPUs (AMD EPYC, Intel Xeon).", "rev-vdW-DF2 relaxation of a slab in our DFT code (84 atoms): 22 s on 16 vCPUs (AMD EPYC).", "rev-vdW-DF2 single point on a slab in our DFT code, with a search for lower electronic states, 3 runs (84 to 96 atoms): 15 to 220 s each on 16 vCPUs (AMD EPYC).", "r²SCAN+rVV10 single point on a slab in our DFT code, with a search for lower electronic states, 2 runs (84 to 96 atoms): 85 to 807 s each on 16 vCPUs (AMD EPYC).", "optB88-vdW single point on a slab in our DFT code, with a search for lower electronic states, 2 runs (84 to 96 atoms): 29 to 162 s each on 16 vCPUs (AMD EPYC).", "RPBE single point on a slab in our DFT code, with a search for lower electronic states, 2 runs (84 to 96 atoms): 21 to 286 s each on 16 vCPUs (AMD EPYC, Intel Xeon).", "searches for saddles and their ends with a learned potential, and not DFT (96 atoms): 10 s on one shared H100.", "rev-vdW-DF2 force constants of an adsorbate by finite differences in our DFT code, 2 runs (96 atoms): 1,165 to 3,132 s each on 16 vCPUs (AMD EPYC, Intel Xeon)."]}